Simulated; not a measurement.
{"formula": "Au6GaBi", "space_group": "P4/mmm", "property": "relaxed structure and formation energy", "method": {"name": "r²SCAN", "program": "dft", "known_error": "On alloys and other crystals with few anions or none in our tests, it missed measured formation enthalpies by 0.05 eV per atom and volumes by 1.5% on average. Its competing phases and elements may have used any of our builds. Put on one zero, their energies agreed within 0.13 meV per atom in nine of ten, but about one magnetic run in fifty ended in another state."}, "notes": ["A learned potential took the relaxation's first steps, and DFT finished it. No distortion of lower symmetry was looked for, except any that an order of spins or orbitals brings, so the crystal may be unstable against one.", "The values with spin–orbit coupling rest on a further run, with no atom moved. All the others leave it out.", "The hull is built from a list of measured and predicted phases of these elements, in the same method. Most of those were relaxed by a learned potential and then loosely by DFT, which in a few left the potential's cell as it was.", "In our tests the cohesive energies of 22 transition metals missed by 0.4 eV per atom on average, and a compound carries its elements' errors in proportion.", "Without spin–orbit coupling, which lowers free atoms of Tl, Pb, Bi and Po, the cohesive energy is too high.", "The states at the Fermi level are averaged over about 0.1 eV.", "A label such as Au1 counts that element's sites, in the structure's order.", "The formation energy is relative to fcc Au, α-Ga and rhombohedral Bi.", "Our list of phases has no other structure of this formula, so none was compared."], "caution": "Some of these results are doubtful; see the notes after them.", "structure": {"cell": {"a": 3.939, "c": 10.456}, "sites": [["Au", "2g", 0, 0, 0.3688], ["Au", "4i", 0, 0.5, 0.1699], ["Ga", "1c", 0.5, 0.5, 0], ["Bi", "1d", 0.5, 0.5, 0.5]], "relaxed_in": "r²SCAN", "before_relaxation": {"source": "a calculated one from the Alexandria database", "space_group": "P4/mmm", "cell": {"a": 3.977, "c": 10.623}, "sites": [["Au", "2g", 0, 0, 0.3698], ["Au", "4i", 0, 0.5, 0.1714], ["Ga", "1c", 0.5, 0.5, 0], ["Bi", "1d", 0.5, 0.5, 0.5]]}}, "values": {"formation_energy_eV_per_atom": -0.016, "energy_above_hull_meV_per_atom": 46, "cohesive_energy_eV_per_atom": 3.22, "band_gap_eV": 0.0, "states_at_fermi_level_per_eV_per_atom": 0.33, "unenhanced_sommerfeld_coefficient_mJ_per_K2_per_mol_of_atoms": 0.78, "density_g_per_cm3": 14.95, "volume_Å3_per_atom": 20.28, "magnetic_order": "none", "formation_energy_with_spin_orbit_eV_per_atom": -0.007, "band_gap_with_spin_orbit_eV": 0.0, "states_at_fermi_level_with_spin_orbit_per_eV_per_atom": 0.31, "dimensions_of_bonding": 3, "is_polar": false, "nearest_neighbours_Å": {"Au–Ga": 2.65, "Au–Au": 2.74, "Au–Bi": 3.1}, "neighbours": {"Au1": "5 Au (1 at 2.74 and 4 at 2.86 Å) and 4 Bi at 3.10 Å", "Au2": "2 Ga at 2.65 Å and 6 Au (4 at 2.79 and 2 at 2.86 Å)", "Ga": "8 Au at 2.65 Å [distorted cube]", "Bi": "8 Au at 3.10 Å [distorted cube]"}, "shortest_distances_of_other_pairs_Å": {"Ga–Ga": 3.94, "Bi–Bi": 3.94}, "lowest_mixture_of_other_formulas": [{"formula": "Au", "share_of_atoms": 0.438}, {"formula": "Au3Ga2", "space_group": "Pnma", "share_of_atoms": 0.312, "formation_energy_eV_per_atom": -0.187, "structure_is_from": "Alexandria"}, {"formula": "AuBi", "space_group": "P6_3/mmc", "share_of_atoms": 0.25, "formation_energy_eV_per_atom": -0.012, "structure_is_from": "Alexandria"}], "energy_above_that_mixture_meV_per_atom": 46}, "notes_on_the_results": {"notes": ["In a separate calculation of its elastic constants at 0 K, a strain lowered the structure's energy, so it came out mechanically unstable. These values are for it undistorted.", "No lower state came from starting with parallel or opposed spins."]}, "run_times": {"relaxation_and_ground_state": ["The learned potential PET-MAD, first guess at the structure, which DFT may not use (8 atoms): 11 s on 4 vCPUs (AMD EPYC).", "r²SCAN single point, 10 runs: from 8 s (8 atoms, 200 k-points, light settings) to 33 s (16 atoms, 100 k-points, spin-polarised, light settings) on 4 vCPUs (AMD EPYC), summing to 2.5 min.", "r²SCAN single point (16 atoms, 128 k-points, spin-polarised, light settings): 14 s on 16 vCPUs (AMD EPYC).", "r²SCAN relaxation (8 atoms, 256 k-points, 5 steps): 17 s on 4 vCPUs (AMD EPYC).", "r²SCAN single point with band energies (8 atoms, 294 k-points, bands at 149 k-points): 18 s on 4 vCPUs (AMD EPYC).", "r²SCAN single point with density of states (8 atoms, 128 k-points, 1,024-point k-mesh for the density of states): 19 s on 4 vCPUs (AMD EPYC).", "r²SCAN+SOC single point with density of states (8 atoms, 128 k-points, 1,024-point k-mesh for the density of states): 20 s on 16 vCPUs (AMD EPYC).", "Together these used 24 vCPU-minutes."]}}